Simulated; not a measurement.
{"formula": "LiAlGe", "space_group": "F-43m", "property": "piezoelectric response", "method": {"name": "r²SCAN, from the Berry phases and stresses of strained cells, the Born charges and the vibrations at Γ, at 0 K", "program": "dft", "known_error": "In our tests of r²SCAN on three crystals like wurtzite, d₃₃ was 2 to 20% from the measured one, and a soft crystal's coefficients, or those whose electrons' and atoms' parts largely cancel, can be much further off."}, "notes": ["The coefficients are the independent ones of one domain, in Voigt's notation, with x along a and y in the plane of a and b. e is for a held strain, and d for a free crystal. Both change sign in the inverted crystal."], "caution": "Some of these results are doubtful; see the notes after them.", "values": {"largest_longitudinal_e_C_per_m2": 0.6, "largest_longitudinal_d_pC_per_N": 4.7, "largest_shear_d_pC_per_N": 8.2, "size_of_hydrostatic_d_pC_per_N": 0.0, "largest_longitudinal_g_mV_m_per_N": 30.8, "largest_thickness_coupling_k2_percent": 1.6, "largest_shear_thickness_coupling_k2_percent": 2.8, "largest_clamped_film_e31f_C_per_m2": 0.52, "largest_harvesting_figure_GPa": 1.8, "e_C_per_m2": {"e14": 0.52}, "d_pC_per_N": {"d14": 8.2}, "elastic_constants_GPa": {"C11": 133, "C12": 27.5, "C44": 63.0}}, "structure": {"cell": {"a": 5.968}, "sites": [["Li", "4a", 0, 0, 0], ["Al", "4b", 0.5, 0.5, 0.5], ["Ge", "4c", 0.25, 0.25, 0.25]], "relaxed_in": "r²SCAN", "starting_structure": "a measured one from the Crystallography Open Database"}, "ground_state": {"method": "r²SCAN", "program": "dft", "energy_above_hull_meV_per_atom": 0, "magnetic_order": "none"}, "notes_on_the_results": {"notes": ["The longitudinal e is largest in size along [111], at +0.60 C/m². Of that, +0.47 comes from the electrons with the atoms held, and +0.13 from the atoms' shifts, to which the vibration at 346 cm⁻¹ (80% Li and 20% Al, by kinetic energy) gives +0.12.", "A plate's most nearly longitudinal thickness vibration has a coupling k² of up to 1.6%, with the plate's normal along [111]. Along it, the static permittivity with the cell held is 16.9, and the stiffness against stretching is 147 GPa. A shear thickness vibration's k² is up to 2.8%, with the normal along [110]. Its motion is along (x, y, z) = (0.00, 0.00, 1.00), with an e of 0.52 C/m² in size and a stiffness at zero field of 63.0 GPa. The static permittivity along that normal is 16.9.", "In a film that its substrate holds in the plane, the transverse coefficient e₃₁,f, which is the charge on its faces for a stretch in the plane, is up to 0.52 C/m² in size, with the film's normal along [001]. With that normal, e₃₁,f is −0.52 C/m² for a stretch along (x, y, z) = (0.71, −0.71, 0.00), against +0.52 for one across that. Of the −0.52, −0.41 comes from the electrons with the atoms held, and −0.11 from the atoms' shifts, to which the vibration at 346 cm⁻¹ (80% Li and 20% Al, by kinetic energy) gives −0.11. The harvesting figure e₃₁,f²/ε is up to 1.8 GPa, with the normal along [001], where the film's relative permittivity is 16.9.", "In size, the largest longitudinal d is 4.7 pC/N, along [111]. The largest voltage coefficient g of a plate with electrodes on its faces, which is d over the free crystal's permittivity, both along its normal, is 30.8 mV m/N, along [111]. The largest shear coefficient of any cut is 8.2 pC/N in size, with the field along [001], and the shear in the plane normal to the field. The crystal isn't polar, so an equal pressure on all sides gives no polarisation.", "A run warned that its k-mesh is coarse for the Berry phase, since the states at two neighbouring points overlap by only 0.74. So e and the figures that follow from it may be off, by an amount that we haven't tested.", "The remaining notes are on the crystal's structure and ground state.", "Learned potentials relaxed some other structures of this formula and put them higher, and DFT didn't calculate them, so one may still be lower.", "In r²SCAN, a gap as narrow as this crystal's is often half the real one, or less."]}, "run_times": {"this_property": ["r²SCAN DFPT Γ-point phonons, permittivity and Born charges with their ground state (3 atoms, 7×7×7 k-mesh, 10×10×10 k-mesh for the density and further k-points of its own for the field's response): 20 s on 4 vCPUs (AMD EPYC).", "r²SCAN single point with Berry-phase polarisation, 3 runs (3 atoms, 8×8×8 k-mesh): 5 to 7 s each on 4 vCPUs (AMD EPYC), summing to 19 s.", "Together these used 2.6 vCPU-minutes."]}}